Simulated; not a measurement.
{"formula": "NaCeOsH6", "space_group": "F-43m", "property": "band gap", "method": {"name": "HSE06, without phonons or spin–orbit coupling", "program": "dft", "known_error": "We have no test on such magnets, and in our tests on 44 magnetic insulators of 3d metals HSE06 missed the measured gap by 0.7 eV on average."}, "notes": ["The least direct gap is taken within one spin.", "Spin–orbit coupling, which is left out, splits a partly filled f shell, and may change this gap markedly.", "The remaining notes are on the crystal's structure and ground state.", "r²SCAN leaves the 4f electron of trivalent Ce at the Fermi level, which can make an insulator a metal. A partly filled 4f shell has several states in r²SCAN, and a calculation can end in one that is up to 0.1 eV per atom above the lowest.", "r²SCAN can choose the wrong magnetic order, or give one to a crystal that really has none."], "caution": "The crystal's structure or ground state is in some doubt; see the notes after the results.", "values": {"band_gap_eV": 3.27, "gap_type": "indirect", "valence_top_at": "W", "conduction_bottom_at": "X", "least_direct_gap_eV": 3.4, "least_direct_gap_at": "X", "band_gap_with_spin_orbit_eV": null}, "structure": {"cell": {"a": 7.258}, "sites": [["Na", "4a", 0, 0, 0], ["Ce", "4b", 0.5, 0.5, 0.5], ["Os", "4c", 0.25, 0.25, 0.25], ["H", "24g", 0.0138, 0.25, 0.25]], "relaxed_in": "r²SCAN", "starting_structure": "a calculated one, made by putting other elements into a structure from the Materials Project or the Crystallography Open Database and relaxing it with the learned potential PET-OMat"}, "ground_state": {"method": "r²SCAN", "program": "dft", "energy_above_hull_meV_per_atom": 0, "band_gap_eV": 0.83, "band_gap_with_spin_orbit_eV": 0.75, "magnetic_order": "ferromagnetic", "kind_of_order_is_decided_in_this_method": false}, "notes_on_the_results": {"notes": ["Both edges belong to the majority spin.", "HSE06 with spin–orbit coupling isn't set up here for magnets. The change that the coupling makes in r²SCAN would leave a gap of 3.19 eV, but what it does to this partly filled shell there needn't hold in HSE06.", "The remaining notes are on the crystal's structure and ground state.", "The magnetic order is undecided, since the lowest states are too close to rank with confidence.", "The gap depends on the order: in r²SCAN and on the same k-points, another state, with opposed spins and no net moment, has a gap that is 0.05 eV wider."]}, "run_times": {"this_property": ["HSE06 single point with band energies (9 atoms, 4×4×4 k-mesh, bands at 2 k-points, spin-polarised): 23 s on 16 vCPUs (AMD EPYC)."]}}